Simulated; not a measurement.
{"formula": "SiAs", "space_group": "C2/m", "property": "large polarons", "method": {"name": "r²SCAN+rVV10, by Fröhlich's model and Feynman's solution of it, from the band masses, the Born charges and the vibrations at Γ, with the response to a field in r²SCAN", "program": "dft", "known_error": "In our tests on six simple semiconductors and halides, the electrons' coupling lay within 20% of the value that follows from measurements in five (listed by Devreese, arXiv:cond-mat/0004497) and was half of it in CuCl (whose measured phonon we took from memory), and holes, edges of d or f bands and compounds of Pb, Bi or Po weren't tested."}, "notes": ["Spin–orbit coupling is left out. Where an edge is made of the levels of As, other than s levels, it can change that carrier's mass severalfold, and the other values change with the mass.", "Masses are in electron masses, at the polar phonons' energy from each band edge, and α is the Fröhlich coupling. The model leaves out short-range forces, which can trap a carrier whatever its α.", "Here k is in the reciprocal vectors of the cell that is given.", "The remaining notes are on the crystal's structure and ground state.", "The gap in r²SCAN+rVV10 is typically 20 to 30% too narrow, by our tests."], "caution": "Some of these results are doubtful; see the notes after them.", "values": {"electron_frohlich_coupling": 0.075, "electron_polaron_binding_meV": 2.9, "electron_polaron_mass_m_e": 0.4, "hole_frohlich_coupling": 0.107, "hole_polaron_binding_meV": 4.1, "hole_polaron_mass_m_e": 0.69, "mean_longitudinal_polar_phonon_meV": 39}, "structure": {"cell": {"a": 16.239, "b": 3.67, "c": 9.635, "beta": 107.09}, "sites": [["Si", "4i", 0.0665, 0, 0.0901], ["Si", "4i", 0.2629, 0, 0.7063], ["Si", "4i", 0.368, 0, 0.5854], ["As", "4i", 0.0384, 0, 0.3218], ["As", "4i", 0.3342, 0, 0.3284], ["As", "4i", 0.3496, 0, 0.9523]], "relaxed_in": "r²SCAN+rVV10", "starting_structure": "a calculated one from the Open Quantum Materials Database"}, "ground_state": {"method": "r²SCAN+rVV10", "program": "dft", "energy_above_hull_meV_per_atom": 0, "magnetic_order": "none"}, "notes_on_the_results": {"notes": ["ε∞ is 9.47 and ε₀ is 10.1, and 1/ε∞ − 1/ε₀, as a mean over directions, is 0.00636. The longitudinal polar modes that screen most lie between 34 and 49 meV.", "Electrons, at a point near k = (0.09, 0.34, −0.5): the conductivity mass is 0.40, and α uses ⟨√m⟩² = 0.41. Summed over the polar modes, α is 0.08, and with a mean phonon of 39 meV the length √(ħ/2mω) is 15.5 Å. The polaron is bound by 2.9 meV, and its mass is 0.40. With the band's anisotropy, the coupling adds to the polaron's mass, to first order, as α = 0.09 would in a round band. By direction and band, the masses run from about 0.23 to 0.89 or more, so one mass stands for them only roughly. Another valley at the zone-boundary point k = (1, 0, −0.5), 0.11 eV further from the gap, is left out.", "Holes, at a point near k = (1.02, 0.07, −0.07): the conductivity mass is 0.68, and α uses ⟨√m⟩² = 0.72. Summed over the polar modes, α is 0.11, and with a mean phonon of 39 meV the length √(ħ/2mω) is 11.7 Å. The polaron is bound by 4.1 meV, and its mass is 0.69. With the band's anisotropy, the coupling adds to the polaron's mass, to first order, as α = 0.13 would in a round band. By direction and band, the masses run from about 0.39 to 5.3 or more, so one mass stands for them only roughly.", "Each band within 0.12 eV of an edge is calculated out to 0.4 Å⁻¹ from it, and interpolated smoothly between the calculated directions. The conductivity mass is from the carriers' mean squared speed in those bands, by Boltzmann's weights. Their kT is set to two fifths of the phonons' energy, so that a parabolic band's current would be carried at that energy.", "For the coupling and the range of masses, a band is taken as a parabola in each direction, which understates α and the polaron's mass where it flattens further out. Where it doesn't reach the phonons' energy, the parabola is fitted where it comes nearest to that, and is rough. In the coupling, a split-off band counts by its Boltzmann factor at 300 K, or is left out if it's over 0.04 eV away and flat in some direction. A polaron's mass is the conductivity mass times the factor that Feynman's whole solution gives for the ellipsoid that best fits its band.", "With so narrow a calculated gap, ε∞ and a light band's mass can be far off, and the polarons' values with them."]}, "run_times": {"this_property": ["r²SCAN+rVV10 finite-difference Γ-point phonons with their ground state (12 atoms, 96 k-points): 8.1 min on 16 vCPUs (Intel Xeon).", "r²SCAN DFPT permittivity and Born charges with their ground state (12 atoms, 96 k-points, 1,200-point k-mesh for the field's response in a reduced basis): 9.1 min on 16 vCPUs (AMD EPYC).", "r²SCAN+rVV10 single point with band energies, 2 runs (12 atoms, 36 k-points, bands at 393 k-points): 19 to 22 s each on 16 vCPUs (AMD EPYC).", "r²SCAN+rVV10 single point with band energies, 11 runs (12 atoms, 36 k-points): from 11 s (bands at 1 k-point) to 38 s (bands at 15 k-points) on 4 vCPUs, summing to 3.5 min.", "Together these used 5.0 vCPU-hours."]}}